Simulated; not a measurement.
{"formula": "KPbInBr6", "space_group": "P-31c", "property": "spin–orbit splittings at the band edges", "method": {"name": "r²SCAN with spin–orbit coupling", "program": "dft", "known_error": "In our tests on 11 semiconductors with no atom heavier than tellurium, r²SCAN's split-off energies were typically 5% under the measured ones (in Carrier and Wei, arXiv:cond-mat/0403409), while its gaps are usually too narrow, and its spin splittings have had only one test against measurement (Sakano et al., arXiv:1205.3005)."}, "notes": ["The bands, and so the gap, were made self-consistent with spin–orbit coupling, with no atom moved.", "The crystal has an inversion, which with time reversal keeps every level twofold, so no band's spins are split.", "Coordinates of k are in the reciprocal axes of the conventional cell.", "The remaining notes are on the crystal's structure and ground state.", "Without spin–orbit coupling, the gap in r²SCAN+rVV10 of a halide of Tl or Pb is typically about 10% too narrow."], "values": {"r²SCAN_gap_without_the_coupling_eV": 3.13, "r²SCAN_gap_with_the_coupling_eV": 3.07, "valence_top_at": "near k = (0.25, 0.12, 0)", "conduction_bottom_at": "Γ", "valence_spin_splitting_meV": 0, "valence_spin_splitting_coefficient_α_eV_Å": 0, "conduction_spin_splitting_meV": 0, "conduction_spin_splitting_coefficient_α_eV_Å": 0}, "structure": {"cell": {"a": 7.445, "c": 13.288}, "sites": [["K", "2b", 0, 0, 0], ["Pb", "2c", "1/3", "2/3", 0.25], ["In", "2d", "2/3", "1/3", 0.25], ["Br", "12i", 0.0341, 0.3823, 0.6305]], "relaxed_in": "r²SCAN+rVV10", "starting_structure": "a calculated one from the Alexandria database"}, "ground_state": {"method": "r²SCAN+rVV10", "program": "dft", "energy_above_hull_meV_per_atom": 32, "magnetic_order": "none"}, "notes_on_the_results": {"notes": ["Without the coupling, neither edge is a threefold level that lies clear of the other bands, so no split-off energy is given."]}, "run_times": {"this_property": ["r²SCAN single point, 2 runs (18 atoms): 15 s (18 k-points) and 21 s (75 k-points) on 4 vCPUs (Intel Xeon).", "r²SCAN single point with band energies, 2 runs (18 atoms, 18 k-points): 8 s (bands at 25 k-points) and 21 s (bands at 27 k-points) on 16 vCPUs (Intel Xeon).", "r²SCAN single point with band energies (18 atoms, 18 k-points, bands at 12 k-points): 20 s on 4 vCPUs (Intel Xeon).", "r²SCAN+SOC single point with band energies (18 atoms, 18 k-points, with a search for the band edges over many further k-points): 14 s on 16 vCPUs (Intel Xeon).", "Together these used 15 vCPU-minutes."]}}